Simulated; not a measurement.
{"formula": "(NH4)2CuBr4·2H2O", "space_group": "P4_2/mnm", "property": "magnetic ground state among collinear orders", "method": {"name": "r²SCAN+rVV10", "program": "dft", "known_error": "On insulators without a U in our tests, it told rightly whether a magnet has a net moment or is an antiferromagnet in 124 of 135, missed measured ordered moments by 0.4 μB on average, and gave an order to 9 of 22 that really have none. Its competing phases and elements may have used any of our builds. Put on one zero, their energies agreed within 0.13 meV per atom in nine of ten, but about one magnetic run in fifty ended in another state."}, "notes": ["The moments are spins alone, and a site's is that within a sphere whose radius is about 0.4 of its atom's shortest bond.", "A label such as Br1 counts that element's sites, in the structure's order.", "r²SCAN binds monovalent Cu in oxides too weakly against divalent Cu and the metal, by about 0.1 eV for each Cu atom in our test against measurement. So it makes Cu₂O unstable against CuO and Cu, though the real one is stable. r²SCAN binds monovalent Cu in halides too weakly against divalent Cu and the metal, by 0.3 to 0.5 eV for each Cu atom in our tests against measurement. So it makes the real CuCl, CuBr and CuI unstable, and halides with less Cu too stable.", "Without a U, the gap in r²SCAN+rVV10 of a compound with moments on an open d shell can be several times too narrow."], "caution": "Some of these results are doubtful; see the notes after them.", "structure": {"cell": {"a": 7.852, "c": 8.204}, "sites": [["N", "4d", 0, 0.5, 0.25], ["H", "8j", 0.0716, 0.0716, 0.3055], ["H", "16k", 0.0794, 0.5718, 0.1777], ["Cu", "2a", 0, 0, 0], ["O", "4e", 0, 0, 0.2361], ["Br", "4f", 0.2181, 0.2181, 0], ["Br", "4g", 0.2792, 0.7208, 0]], "relaxed_in": "r²SCAN+rVV10", "starting_structure": "a measured one from the Crystallography Open Database"}, "values": {"magnetic_order": "ferromagnetic", "kind_of_order_is_decided_in_this_method": true, "net_moment_μB_per_formula_unit": 1.0, "magnetisation_T": 0.046, "site_moments_μB": {"Cu": 0.63, "Br1": 0.08}, "list_of_orders": [{"order": "parallel spins", "energy_meV_per_magnetic_atom": 0}, {"order": "spins opposed in half of the Cu–Cu pairs at 6.90 Å", "energy_meV_per_magnetic_atom": 0.9}, {"order": "spins opposed in all of the Cu–Cu pairs at 6.90 Å", "energy_meV_per_magnetic_atom": 1.3}, {"order": "no moments", "energy_meV_per_magnetic_atom": 416}]}, "ground_state": {"method": "r²SCAN+rVV10", "program": "dft", "energy_above_hull_meV_per_atom": 6}, "notes_on_the_results": {"notes": ["By their coarse meshes of k-points, the list's energies can be several meV off.", "This is the lowest state found from four collinear starts. The list's distances and energies, per Cu, are from rougher runs with fewer k-points, on the structure relaxed from parallel spins. With the full k-points, and relaxed only where that promised a gain, the best other state lies 1.0 meV per Cu higher. In the list, the state at +416 is a metal."]}}